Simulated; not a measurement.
{"formula": "LaBiSb", "space_group": "Cmce", "property": "plasma frequency and Fermi velocity", "method": {"name": "r²SCAN+rVV10", "program": "The DFT code and BoltzTraP2 26.3.1", "known_error": "In our tests on 28 metals, its plasma frequencies missed the measured ones by 13% in the median and were mostly too high, most of all in the magnets Fe and FeSn, at 1.7 and 2.6 times the measured."}, "caution": "Some of these results are doubtful; see the notes after them.", "values": {"plasma_frequency_eV": null, "rms_fermi_velocity_1e5_m_per_s": null, "resistivity_times_mean_free_path_1e-16_ohm_m2": null}, "structure": {"cell": {"a": 6.438, "b": 6.342, "c": 18.781}, "sites": [["La", "8f", 0, 0.135, 0.1054], ["Bi", "8e", 0.25, 0.3655, 0.25], ["Sb", "8f", 0, 0.1273, 0.4373]], "relaxed_in": "r²SCAN+rVV10", "starting_structure": "a calculated one, made by putting other elements into a structure from the Materials Project or the Crystallography Open Database and relaxing it with the learned potential PET-OMat"}, "ground_state": {"method": "r²SCAN+rVV10", "program": "dft", "energy_above_hull_meV_per_atom": 27, "magnetic_order": "none"}, "notes_on_the_results": {"notes": ["The sums over the Fermi surface are at 300 K, without spin–orbit coupling. The plasma frequency is Drude's, unscreened. All electrons are taken to have one mean free path λ, which isn't calculated. Correlations that make electrons heavier are left out. The figures below failed a check, so they are only a guide, and aren't given as values.", "The plasma frequency is 5.03 eV along a, 3.77 along b and 1.01 along c, with a root mean square of 3.68. The root-mean-square velocity is 7.58 × 10⁵ m/s. On their own k-mesh, these sums have 0.29 states per eV and atom at the Fermi level.", "The resistivity times λ is 19.9 × 10⁻¹⁶ Ω m² along a, 28.5 along b and 217 along c, with a harmonic mean of 33.3.", "These figures aren't quite converged: between the two densest k-meshes that were used, the lowest, the middle and the highest plasma frequency differ by 0.04, 0.21 and 0.01 eV, and their root mean square by 2%.", "These figures fail our check of the slopes at some points, where the interpolated ones are about 7% too shallow."]}, "run_times": {"this_property": ["r²SCAN+rVV10 single point with band energies, 22 runs (12 atoms, 144 k-points): from 16 s (bands at 49 k-points) to 2.0 min (bands at 1,687 k-points) on 16 vCPUs (AMD EPYC), summing to 26 min.", "BoltzTraP2, band interpolation and Boltzmann transport, 5 runs (12 atoms, 9 bands): from 5 s (283 irreducible k-points) to 22 s (1,684 irreducible k-points) on 4 vCPUs (AMD EPYC), summing to 47 s.", "BoltzTraP2, band interpolation and Boltzmann transport, 2 runs (12 atoms, 9 bands): 1.8 min (4,805 irreducible k-points) and 12 min (13,500 irreducible k-points) on 32 vCPUs (AMD EPYC).", "Together these used 14 vCPU-hours."]}}